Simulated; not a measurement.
{"formula": "MgCoZn2", "space_group": "I4/mmm", "property": "orbital make-up of the electronic states", "method": {"name": "r²SCAN, with Löwdin's projections of the states", "program": "our DFT code", "known_error": "In our tests on 61 crystals, our DFT code and VASP agreed within 0.05 eV on a centre and 1 point on a share nine times in ten, but another choice of orbitals often changes a share by 10 to 60% of itself, and typically moves a centre by 0.1 eV, or by 0.3 for an early metal's d and 0.7 for a metal's p."}, "notes": ["Our DFT code projects the states on free atoms' orbitals, made orthogonal by Löwdin's method, and our own script averages over energy, so counts and shares are approximate.", "A shell's centre is the mean energy of the middle 80% of its filled states, over all its element's atoms, and its marks are the means around their 10% and 90% points. Its count includes its share of the bonds, so a formally empty shell has one too.", "In our tests against measurement (in arXiv:1505.05245 and arXiv:2007.11150), r²SCAN put the d states of Zn and Cd 1.6 to 3.2 eV too high.", "Energies are from the Fermi level, and states are counted down to −12 eV, or −17 for Zn 3d. A shell may have gaps between its marks, so its centre is a mean and needn't be a level. Weight in a distant band can pull a mark far out, and the centre too.", "Densities of states are of both spins, and are converged to about 5%, except beside narrow peaks and in dips. Those at the Fermi level are averaged over about 0.1 eV, so beside a steep edge they take in its tail.", "The remaining notes are on the crystal's structure and ground state.", "r²SCAN puts the magnetic metals Cr, Fe and Co too low in energy beside many of their compounds, so one that has been made can seem unstable, most of all where that element is among its competing phases.", "r²SCAN can give a metal moments that are too large, or that the real one lacks, and can choose the wrong order."], "caution": "Some of these results are doubtful; see the notes after them.", "values": {"filled_shells": {"Co 3d": {"electrons_per_atom": 8.1, "centre_eV": -1.91, "lower_mark_eV": -3.3, "upper_mark_eV": -0.7}, "Zn 3d": {"electrons_per_atom": 10.0, "centre_eV": -7.47, "lower_mark_eV": -7.9, "upper_mark_eV": -7.0}}, "states_at_the_fermi_level_per_eV_per_atom": 0.25, "mean_states_per_eV_per_atom_in_ranges_from_the_fermi_level": {"−1.5 to 0 eV": 0.69, "−0.3 to 0 eV": 0.44, "0 to 0.3 eV": 0.14, "0 to 1.5 eV": 0.35}, "shares_at_the_fermi_level_percent": {"Co 3d": 47, "Zn 3d": 1, "the rest": 51}, "states_at_the_fermi_level_per_eV_per_atom_of_its_element": {"Co 3d": 0.47, "Zn 3d": 0.005}}, "structure": {"cell": {"a": 3.721, "c": 7.95}, "sites": [["Mg", "2a", 0, 0, 0], ["Co", "2b", 0, 0, 0.5], ["Zn", "4d", 0, 0.5, 0.25]], "relaxed_in": "r²SCAN", "starting_structure": "a calculated one from the Alexandria database"}, "ground_state": {"method": "r²SCAN", "program": "our DFT code", "energy_above_hull_meV_per_atom": 107, "magnetic_order": "ferromagnetic"}, "notes_on_the_results": {"notes": ["Within 1.5 eV of the Fermi level the density of states, per eV and atom and averaged over about 0.1 eV, is highest (0.98) at the lower end of that range. Within 1.5 eV of the Fermi level it is lowest (0.088) at +0.35 eV.", "The rest of the states lies in shells that aren't named, such as most elements' outer s, or in no orbital, as between the atoms. At the Fermi level it is so large that the named shells are a poor description. Most metals' empty p shells aren't projected on, so their neighbours' counts and shares take in part of that weight."]}, "run_times": {"this_property": ["Our DFT code, r²SCAN single point with density of states (4 atoms, 11×11×11 k-mesh, 19×19×19 k-mesh for the density of states, spin-polarised): 15 s on 16 vCPUs (Intel Xeon)."]}}